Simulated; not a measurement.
{"material": "HfO2 with Sc on 12.5% of the cation sites and F on 6.25% of the anion sites, stress-free", "series": ["Fluorite oxides with 4 Sc on cation sites and 4 F on anion sites, in a cell of 32 formula units, stress-free: the host changes", "HfO2 with 4 X on cation sites and 4 F on anion sites, in a cell of 32 formula units, stress-free: the element X changes", "HfO2 with n Sc on cation sites and n F on anion sites, in a cell of 32 formula units, stress-free: the number n changes"], "method": "Plane-wave PAW DFT in our DFT code, with static nuclei, in a neutral periodic cell of 32 formula units, Hf28Sc4O60F4. Structures were searched with the learned potential PET-MAD, which also proposed the steps, and relaxed on r²SCAN+rVV10's forces at the k-point (¼, ¼, ¼). Values in r²SCAN, PBEsol and LDA are each relaxed again in that functional, on its own lattice, and HSE06's are single points on the r²SCAN+rVV10 structures. Energies, gaps and charges are taken on four k-points that include Γ, after a search for lower electronic states, which also tries spin in the main method, and in the others if the gap is narrow. A gap is between the last filled and the first empty level there, a defect's included. The smooth cutoff is centred at 570 eV, or 510 eV in HSE06. The cell's edges are free and its angles held. The polar phase's long axis is a, its polar and spacer layers alternate along b, and its polar axis is c. Space groups are those of the pure oxides. The starting state was tested for a plateau by relaxing its atoms further, towards 0.001 eV/Å, and then its cell if they moved, and any fall of over 0.5 meV per formula unit was kept. The reversed states and any minimum on a route weren't tested so. The cations are in one fixed quasi-random arrangement. Coordinations are Hoppe's effective ones, with their weighted bond lengths. The dopants' and vacancies' sites aren't searched again in the reversed state, so it can differ in energy. Uniform reversal is a climbing elastic band on which the rows of anions along c are held in step, as is the ions' net shift along a and b. The atoms are otherwise free. A barrier is its top over the starting state. That top wasn't tested for a second unstable direction, so a lower way may lie beside it. The polarisation is half the charge that a reversal moves along c, by Berry phases. Those phases, and the images' and the reversed state's energies, are at (¼, ¼, ¼). The steepest slope is the field along c at which the band's own path would run downhill throughout. Nothing is relaxed in a field, so it only estimates the intrinsic coercive field. Real films switch by nuclei and moving walls, at lower fields. The free path holds no atoms, and its barrier depends on the cell's size. It was searched with PET-MAD, on which its way between the saddles rests. The other methods have only the saddle that is highest in the main one.", "known_errors": ["The checks against measurements give mean differences, for r²SCAN+rVV10 unless another method is named. Our marks were set beforehand. A value's is in brackets, and changes between compositions or stresses have to be within 50% of their size, with 80% going the right way.", "The polarisation by the tetragonal route, against spontaneous ones inferred from Y-doped HfO2 films: 12% off on 3 values (mark 20%). This met our marks.", "That polarisation, against √3 times the remanent one of (111) HfO2 films with Ce, Y or Zr: 2.1 times as large on 5 values (mark 20%); the changes are 46% off; 2 of 2 go the right way. This missed our marks. A remanent value counts only the part of a film that is polar and switches.", "The steepest slope of a uniform reversal's energy against its polarisation, on the route where it's least, against the coercive fields along c of (111) HfO2 films with Ce, Y or Zr: 7.7 times as large on 5 values (mark 50%). This missed our marks. Films switch by nuclei and moving walls.", "Barriers have no measured values. Other dopants weren't checked, nor the effects of vacancies or strain.", "VASP's r²SCAN+rVV10 differs by 4% on 22 barriers (of 74 meV per formula unit on average).", "In undoped crystals, on 24 barriers (of 106 meV per formula unit on average), the differences from the RPA are 5% for r²SCAN+rVV10, 7% for r²SCAN, 5% for PBEsol, 9% for LDA and 12% for HSE06.", "The free path is searched twice, the second time harder, and the lower sound one is kept. ", "Our DFT code warns that the Berry phases' mesh is coarse, but 2×2×4 k-points changed 15 polarisations by 0.3% at most.", "Another quasi-random arrangement of the dopants changed 48 uniform barriers by 11% on average, and 37 meV per formula unit at most."], "starting_state": {"r²SCAN+rVV10": {"a_b_c_A": [5.227, 5.018, 5.056], "volume_per_cation_site_A3": 33.15, "by_element": {"Sc": {"coordination": 6.9, "bond_A": 2.147, "bader_charge_e": 2.14}, "Hf": {"coordination": 6.7, "bond_A": 2.128, "bader_charge_e": 2.73}, "O": {"coordination": 3.4, "bond_A": 2.125, "bader_charge_e": -1.36}, "F": {"coordination": 2.9, "bond_A": 2.213, "bader_charge_e": -0.82}}, "mean_anion_shifts_from_fluorite_A": {"tetragonal_along_a": 0.348, "polar_along_c": 0.283, "antipolar_along_c": 0.29}}, "gap_eV": {"r²SCAN+rVV10": 4.9, "HSE06": 6.11}}, "uniform_reversal": {"by the tetragonal structure": {"motion": "The threefold oxygens go back through their fluorite sites, and the same layers end polar.", "barrier_meV_per_formula_unit": {"r²SCAN+rVV10": 86.6, "r²SCAN": 85.4, "PBEsol": 80.1, "LDA": 77.5, "HSE06": 80.6}, "polarisation_uC_per_cm2": {"r²SCAN+rVV10": 49.3, "r²SCAN": 47.8, "PBEsol": 49.7, "LDA": 51.9}, "steepest_slope_as_a_field_there_and_back_MV_per_cm": {"r²SCAN+rVV10": [22.5, 19.5], "r²SCAN": [22.2, 18.0], "PBEsol": [21.3, 18.1], "LDA": [21.6, 19.3]}, "reversed_state's_energy_meV_per_formula_unit": {"r²SCAN+rVV10": 4.6, "r²SCAN": 4.7, "PBEsol": 3.9, "LDA": 4.1}, "r²SCAN+rVV10": {"tetragonal_minimum": "a distorted one, in which only 61% of the Hf and Zr that could have eight bonds keep them", "anions'_mean_travel_against_the_cations_A": 0.564, "effective_charge_of_an_anion_over_that_travel_e": -1.81, "images": {"charge_switched_uC_per_cm2": [0.0, 6.7, 13.8, 22.0, 32.2, 42.8, 52.0, 61.0, 68.0, 77.5, 85.3, 92.2, 98.6], "energy_meV_per_formula_unit": [0.0, 13.7, 45.2, 75.5, 86.6, 79.7, 73.2, 77.8, 80.8, 69.4, 42.8, 16.2, 4.6], "largest_force_left_eV_per_A": 0.03}}, "top": {"r²SCAN+rVV10": {"a_b_c_A": [5.189, 5.055, 5.066], "volume_per_cation_site_A3": 33.22, "by_element": {"Sc": {"coordination": 6.3, "bond_A": 2.124, "bader_charge_e": 2.13}, "Hf": {"coordination": 6.5, "bond_A": 2.127, "bader_charge_e": 2.74}, "O": {"coordination": 3.3, "bond_A": 2.123, "bader_charge_e": -1.36}, "F": {"coordination": 2.9, "bond_A": 2.211, "bader_charge_e": -0.82}}, "mean_anion_shifts_from_fluorite_A": {"tetragonal_along_a": 0.288, "polar_along_c": 0.098, "antipolar_along_c": 0.071}}, "gap_eV": {"r²SCAN+rVV10": 5.03, "HSE06": 6.28}}}, "with the layers changing roles": {"motion": "The spacer layers turn polar as the polar ones turn into spacers. Halfway is the Pbcn structure, or the tetragonal one where the antipolar shift vanishes.", "barrier_meV_per_formula_unit": {"r²SCAN+rVV10": 114.1, "r²SCAN": 89.4, "PBEsol": 108.2, "LDA": 150.7, "HSE06": 75.4}, "HSE06_along_the_band": {"about": "The r²SCAN+rVV10 top is image 9, where the start is 0. HSE06 was run on each inner image whose r²SCAN+rVV10 energy over the start is positive and exceeds 80% of HSE06's at that top, and its highest counts as its top. Its own path wasn't relaxed.", "energy_by_image_meV_per_formula_unit": {"3": 53.8, "4": 50.3, "5": 32.7, "6": 17.0, "7": 33.6, "8": 55.9, "9": 72.1, "10": 75.4, "11": 60.8}}, "another_way": "In r²SCAN+rVV10 this band keeps an antipolar shift halfway, as the Pbcn structure does. A second band to the same state, begun by the tetragonal structure, has a barrier of 106.2 meV per formula unit. So this route's other values aren't for the lowest way to that state.", "polarisation_uC_per_cm2": {"r²SCAN+rVV10": 50.2, "r²SCAN": 48.4, "PBEsol": 50.4, "LDA": 53.2}, "steepest_slope_as_a_field_there_and_back_MV_per_cm": {"r²SCAN+rVV10": [19.0, 11.5], "r²SCAN": [19.1, 15.1], "PBEsol": [17.9, 10.3], "LDA": [23.8, 13.6]}, "reversed_state's_energy_meV_per_formula_unit": {"r²SCAN+rVV10": 57.3, "r²SCAN": 56.2, "PBEsol": 57.5, "LDA": 60.2}, "antipolar_shift_near_halfway_A": {"r²SCAN+rVV10": 0.4, "r²SCAN": 0.41, "PBEsol": 0.4, "LDA": 0.35}, "r²SCAN+rVV10": {"anions'_mean_travel_against_the_cations_A": 0.553, "effective_charge_of_an_anion_over_that_travel_e": -1.88, "images": {"charge_switched_uC_per_cm2": [0.0, 10.0, 20.5, 30.5, 39.5, 46.0, 50.4, 53.9, 59.1, 65.3, 77.6, 90.2, 100.3], "energy_meV_per_formula_unit": [0.0, 17.7, 57.6, 89.9, 100.4, 94.2, 87.4, 95.5, 108.5, 114.2, 100.3, 71.0, 57.3], "largest_force_left_eV_per_A": 0.03}}, "top": {"r²SCAN+rVV10": {"a_b_c_A": [5.486, 5.002, 5.12], "volume_per_cation_site_A3": 35.12, "by_element": {"Sc": {"coordination": 5.8, "bond_A": 2.093, "bader_charge_e": 2.14}, "Hf": {"coordination": 5.8, "bond_A": 2.084, "bader_charge_e": 2.74}, "O": {"coordination": 2.9, "bond_A": 2.082, "bader_charge_e": -1.36}, "F": {"coordination": 2.9, "bond_A": 2.202, "bader_charge_e": -0.82}}, "mean_anion_shifts_from_fluorite_A": {"tetragonal_along_a": 0.472, "polar_along_c": -0.086, "antipolar_along_c": 0.31}}, "gap_eV": {"r²SCAN+rVV10": 5.44, "HSE06": 6.62}}}, "across the cation planes": {"motion": "The threefold oxygens go on through a plane of cations, by the Pbcm structure. That moves charge the opposite way to the other two routes.", "barrier_meV_per_formula_unit": {"r²SCAN+rVV10": 145.7, "r²SCAN": 155.9, "PBEsol": 145.7, "LDA": 145.4, "HSE06": 170.3}, "polarisation_uC_per_cm2": {"r²SCAN+rVV10": 64.2, "r²SCAN": 65.2, "PBEsol": 64.0, "LDA": 63.8}, "steepest_slope_as_a_field_there_and_back_MV_per_cm": {"r²SCAN+rVV10": [16.2, 16.3], "r²SCAN": [16.9, 17.0], "PBEsol": [16.3, 16.5], "LDA": [17.1, 17.3]}, "reversed_state's_energy_meV_per_formula_unit": {"r²SCAN+rVV10": -0.1, "r²SCAN": -0.1, "PBEsol": -0.1, "LDA": -0.1}, "r²SCAN+rVV10": {"anions'_mean_travel_against_the_cations_A": 0.699, "effective_charge_of_an_anion_over_that_travel_e": -1.9, "images": {"charge_switched_uC_per_cm2": [0.0, 8.4, 19.5, 33.2, 48.6, 64.6, 80.3, 95.2, 108.8, 120.0, 128.4], "energy_meV_per_formula_unit": [0.0, 10.9, 43.7, 88.9, 129.2, 145.6, 129.2, 89.0, 43.8, 10.8, -0.1], "largest_force_left_eV_per_A": 0.03}}, "top": {"r²SCAN+rVV10": {"a_b_c_A": [5.254, 4.965, 4.985], "volume_per_cation_site_A3": 32.51, "by_element": {"Sc": {"coordination": 6.0, "bond_A": 2.096, "bader_charge_e": 2.13}, "Hf": {"coordination": 6.1, "bond_A": 2.11, "bader_charge_e": 2.72}, "O": {"coordination": 3.1, "bond_A": 2.096, "bader_charge_e": -1.36}, "F": {"coordination": 2.1, "bond_A": 2.133, "bader_charge_e": -0.82}}, "mean_anion_shifts_from_fluorite_A": {"tetragonal_along_a": 0.362, "polar_along_c": 0.626, "antipolar_along_c": 0.625}}, "gap_eV": {"r²SCAN+rVV10": 4.74, "HSE06": 5.78}}}}, "easiest_uniform_route": {"r²SCAN+rVV10": "by the tetragonal structure", "r²SCAN": "by the tetragonal structure", "PBEsol": "by the tetragonal structure", "LDA": "by the tetragonal structure", "HSE06": "with the layers changing roles", "note": "r²SCAN+rVV10 counts the second band with the layers changing roles. The other methods have only the first bands."}, "lowest_free_path_found": {"search": "PET-MAD relaxed 14 paths, towards 3 reversed states. The one that was kept, by its r²SCAN+rVV10 top, began as the route across the cation planes, taken by single rows of oxygen. It has 5 high summits in PET-MAD, of which r²SCAN+rVV10 refined 3. No path began from the second, lower band with the layers changing roles, which might have led to a lower one.", "barrier_meV_per_formula_unit": {"r²SCAN+rVV10": 48.7, "r²SCAN": 52.5, "PBEsol": 48.0, "LDA": 47.0, "HSE06": 57.2}, "PET-MAD": {"deepest_well_on_the_way_under_both_polar_states_meV_per_formula_unit": 8}, "r²SCAN+rVV10": {"barrier_eV_per_cell": 1.56, "barrier_over_the_lowest_uniform_one": 0.56, "rows_of_oxygen_at_the_top": {"under a fifth of the way": 4, "on their way": 4, "over four fifths of the way": 0}}, "top": {"r²SCAN+rVV10": {"a_b_c_A": [5.221, 4.988, 5.057], "volume_per_cation_site_A3": 32.93, "by_element": {"Sc": {"coordination": 6.6, "bond_A": 2.133, "bader_charge_e": 2.14}, "Hf": {"coordination": 6.6, "bond_A": 2.126, "bader_charge_e": 2.73}, "O": {"coordination": 3.4, "bond_A": 2.122, "bader_charge_e": -1.36}, "F": {"coordination": 2.7, "bond_A": 2.189, "bader_charge_e": -0.82}}, "mean_anion_shifts_from_fluorite_A": {"tetragonal_along_a": 0.349, "polar_along_c": 0.465, "antipolar_along_c": 0.471}}, "gap_eV": {"r²SCAN+rVV10": 4.98, "HSE06": 6.19}}}, "changes": {"from": "HfO2, stress-free", "the barrier to uniform reversal by the tetragonal structure, in meV per formula unit": {"r²SCAN+rVV10": 1.0, "r²SCAN": 0.8, "PBEsol": 0.3, "LDA": -1.4, "HSE06": 0.4, "methods_agree_on_the_sign": "too close to tell"}, "the barrier to uniform reversal with the layers changing roles, in meV per formula unit": {"r²SCAN+rVV10": 21.3, "r²SCAN": 23.9, "PBEsol": 17.9, "LDA": 16.1, "HSE06": 23.4, "methods_agree_on_the_sign": "yes"}, "the barrier to uniform reversal across the cation planes, in meV per formula unit": {"r²SCAN+rVV10": -22.0, "r²SCAN": -26.1, "PBEsol": -24.8, "LDA": -20.8, "HSE06": -29.8, "methods_agree_on_the_sign": "yes"}, "the barrier on the lowest free path found, in meV per formula unit": {"r²SCAN+rVV10": -12.2, "r²SCAN": -12.9, "PBEsol": -12.0, "LDA": -12.7, "methods_agree_on_the_sign": "yes"}, "the polarisation that reverses by the tetragonal structure, in μC/cm²": {"r²SCAN+rVV10": -4.6, "r²SCAN": -4.4, "PBEsol": -4.7, "LDA": -5.0, "methods_agree_on_the_sign": "yes"}, "the polarisation that reverses across the cation planes, in μC/cm²": {"r²SCAN+rVV10": -4.0, "r²SCAN": -4.1, "PBEsol": -3.7, "LDA": -3.6, "methods_agree_on_the_sign": "yes"}}, "r²SCAN+rVV10_structure_at_the_top_by_the_tetragonal_structure": {"cell_A": [[10.377, 0.0, 0.0], [0.0, 10.111, 0.0], [0.0, 0.0, 10.131]], "fractional_positions": {"Sc": "0.0024 0.0184 0.0350; 0.2269 0.5109 0.2682; 0.5147 0.5185 0.5084; 0.4817 0.7311 0.7549", "Hf": "0.9977 0.0084 0.5202; 0.9996 0.2480 0.2716; 0.0009 0.2454 0.7798; 0.0012 0.4991 0.0213; 0.0017 0.4967 0.5159; 0.0034 0.7560 0.2605; 0.0048 0.7468 0.7625; 0.2509 0.9911 0.2573; 0.2504 0.9879 0.7566; 0.2580 0.2304 0.0034; 0.2529 0.2373 0.5177; 0.2374 0.4984 0.7606; 0.2556 0.7393 0.0046; 0.2559 0.7375 0.5050; 0.5106 0.9909 0.0062; 0.4988 0.0007 0.5027; 0.5028 0.2386 0.2530; 0.4936 0.2513 0.7565; 0.5095 0.5063 0.9979; 0.4879 0.7338 0.2516; 0.7478 0.0032 0.2710; 0.7475 0.0192 0.7670; 0.7460 0.2573 0.0127; 0.7447 0.2614 0.5133; 0.7495 0.5073 0.2646; 0.7463 0.5151 0.7584; 0.7528 0.7481 0.0213; 0.7647 0.7477 0.5116", "O": "0.1506 0.1388 0.1523; 0.1011 0.1329 0.4029; 0.1475 0.1303 0.6499; 0.1091 0.1261 0.9010; 0.0849 0.3954 0.1706; 0.1607 0.3874 0.4237; 0.0823 0.3915 0.6706; 0.1571 0.3794 0.9172; 0.1419 0.6406 0.1397; 0.1030 0.6306 0.3929; 0.1434 0.6360 0.6430; 0.1013 0.6197 0.8901; 0.1003 0.8903 0.1478; 0.1587 0.8792 0.3938; 0.0911 0.8851 0.6453; 0.1610 0.8618 0.8807; 0.4015 0.1176 0.1281; 0.3532 0.1216 0.3817; 0.3996 0.1188 0.6306; 0.3549 0.1095 0.8790; 0.3313 0.3499 0.6685; 0.4087 0.3526 0.9181; 0.3919 0.6061 0.1288; 0.3595 0.6192 0.3797; 0.3844 0.6072 0.6312; 0.3554 0.6107 0.8826; 0.3479 0.8613 0.1384; 0.4087 0.8695 0.3832; 0.3486 0.8661 0.6321; 0.4120 0.8609 0.8931; 0.6492 0.1295 0.1415; 0.5996 0.1309 0.3854; 0.6464 0.1329 0.6365; 0.6016 0.1341 0.8873; 0.5845 0.3753 0.1354; 0.6502 0.3832 0.3852; 0.5903 0.3846 0.6407; 0.6557 0.3887 0.8890; 0.6426 0.6230 0.1327; 0.6149 0.6442 0.3810; 0.6432 0.6405 0.6336; 0.6069 0.6387 0.8843; 0.5971 0.8802 0.1616; 0.6640 0.9000 0.4322; 0.6771 0.9001 0.9179; 0.8937 0.1267 0.1580; 0.8485 0.1215 0.4055; 0.8982 0.1248 0.6549; 0.8546 0.1255 0.9013; 0.8397 0.3783 0.1410; 0.9013 0.3706 0.3957; 0.8396 0.3815 0.6394; 0.9025 0.3748 0.8971; 0.8947 0.6279 0.1411; 0.8590 0.6182 0.3913; 0.8979 0.6266 0.6391; 0.8533 0.6346 0.8878; 0.8476 0.8707 0.1561; 0.9090 0.8684 0.4056; 0.8372 0.8691 0.6663", "F": "0.3302 0.3490 0.1775; 0.4130 0.3578 0.4128; 0.5823 0.8998 0.6762; 0.9224 0.8712 0.9121"}}, "run_times": ["tighter r²SCAN+rVV10 relaxations of the phases in our DFT code, 15 runs (96 atoms): 55 to 994 s each on 8 vCPUs (AMD EPYC, Intel Xeon).", "one route's r²SCAN+rVV10 relaxations and elastic bands in our DFT code, with starts and steps from PET-MAD, 5 runs (96 atoms): 515 to 1,934 s each on 8 vCPUs (AMD EPYC, Intel Xeon).", "a search for paths with PET-MAD, and its r²SCAN+rVV10 saddles in our DFT code, 2 runs (96 atoms): 984 to 1,421 s each on 16 vCPUs (AMD EPYC).", "r²SCAN+rVV10 single points in our DFT code, with a search for lower electronic states and Bader charges (96 atoms): 4,232 s on 8 vCPUs (Intel Xeon).", "the phases, bands and saddle relaxed again in r²SCAN, in our DFT code, with steps from PET-MAD (96 atoms): 5,009 s on 8 vCPUs (Intel Xeon).", "tighter r²SCAN relaxations of the phases in our DFT code (96 atoms): 454 s on 8 vCPUs (AMD EPYC).", "r²SCAN single points in our DFT code, with a search for lower electronic states (96 atoms): 6,066 s on 8 vCPUs (Intel Xeon).", "the phases, bands and saddle relaxed again in PBEsol, in our DFT code, with steps from PET-MAD (96 atoms): 7,312 s on 8 vCPUs (Intel Xeon).", "tighter PBEsol relaxations of the phases in our DFT code (96 atoms): 381 s on 8 vCPUs (AMD EPYC).", "PBEsol single points in our DFT code, with a search for lower electronic states (96 atoms): 791 s on 8 vCPUs (Intel Xeon).", "the phases, bands and saddle relaxed again in LDA, in our DFT code, with steps from PET-MAD (96 atoms): 3,907 s on 8 vCPUs (Intel Xeon).", "tighter LDA relaxations of the phases in our DFT code (96 atoms): 192 s on 8 vCPUs (AMD EPYC).", "LDA single points in our DFT code, with a search for lower electronic states (96 atoms): 318 s on 8 vCPUs (AMD EPYC).", "HSE06 single points in our DFT code, with a search for lower electronic states (96 atoms): 4,755 s on 16 vCPUs (Intel Xeon).", "r²SCAN+rVV10 single points in our DFT code, with a search for lower electronic states and Berry phases (96 atoms): 2,519 s on 8 vCPUs (AMD EPYC).", "r²SCAN single points in our DFT code, with a search for lower electronic states and Berry phases (96 atoms): 2,133 s on 8 vCPUs (AMD EPYC).", "PBEsol single points in our DFT code, with a search for lower electronic states and Berry phases (96 atoms): 525 s on 8 vCPUs (AMD EPYC).", "LDA single points in our DFT code, with a search for lower electronic states and Berry phases (96 atoms): 858 s on 8 vCPUs (AMD EPYC).", "r²SCAN+rVV10 single points in our DFT code, with a search for lower electronic states, 3 runs (96 atoms): 183 to 496 s each on 8 vCPUs (AMD EPYC, Intel Xeon).", "HSE06 single points in our DFT code, with a search for lower electronic states (96 atoms): 99 s on one H100."]}